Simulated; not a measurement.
{"formula": "BaBiBS4", "space_group": "C2/m", "property": "refractive index and optical absorption", "method": {"name": "r²SCAN with spin–orbit coupling, by independent particles, with the shift that would give HSE06's gap without the coupling, and without excitons, local fields or phonons", "program": "dft", "known_error": "In our tests it missed 15 measured gaps of compounds of Tl, Pb or Bi by 0.4 eV on average, mostly too low, and eight refractive indices were 4% too high."}, "notes": ["Each transition is smeared by 0.1 eV, which limits how well an onset is placed.", "Local fields, which are strong in a molecule or a molecular ion, would lower the index most along its bonds, and can halve the birefringence.", "The remaining notes are on the crystal's structure and ground state.", "Without spin–orbit coupling, the gap in r²SCAN of a compound of Pb, Bi or Po can be far wider than the real one, as it is in PbTe and Bi₂Te₃.", "With spin–orbit coupling a gap in r²SCAN is usually too narrow, so it needn't be nearer the real one than the gap without."], "values": {"refractive_index_at_long_wavelengths": 2.5, "electronic_permittivity": 6.24, "refractive_index_at_589_nm": 2.75, "refractive_index_at_589_nm_by_polarisation": {"at 30° from a": 2.4, "at 19° from c": 2.71, "along b": 3.1}, "birefringence_at_long_wavelengths": 0.45, "birefringence_at_589_nm": 0.703, "abbe_number": null, "onset_of_direct_absorption_at_1_per_μm_eV": 2.69, "onset_above_band_gap_eV": 0.22, "onset_of_direct_absorption_at_10_per_μm_eV": 2.88, "direct_absorption_at_589_nm_per_μm": 0, "efficiency_of_an_ideal_solar_cell_0.5_μm_thick_by_direct_absorption_percent": 8.2}, "structure": {"cell": {"a": 15.172, "b": 6.268, "c": 7.675, "beta": 101.29}, "sites": [["Ba", "4i", 0.1806, 0, 0.1902], ["Bi", "4i", 0.4516, 0, 0.2419], ["B", "4i", 0.1041, 0, 0.6558], ["S", "4i", 0.0348, 0, 0.8199], ["S", "4i", 0.3397, 0, 0.9545], ["S", "8j", 0.1395, 0.2478, 0.5707]], "relaxed_in": "r²SCAN", "starting_structure": "a measured one from the Crystallography Open Database"}, "ground_state": {"method": "r²SCAN", "program": "dft", "energy_above_hull_meV_per_atom": 0, "magnetic_order": "none"}, "notes_on_the_results": {"notes": ["Every transition is moved up by 0.47 eV, which without the coupling would make the least direct gap 2.92 eV, as in HSE06. The coupling narrows r²SCAN's least direct gap by 0.27 eV, to 2.19 eV, which the shift makes 2.66 eV. It narrows r²SCAN's band gap by 0.32 eV, and the same change turns the 2.78 eV in HSE06 into 2.47 eV.", "Some polarisation reaches 1 per μm at 2.66 eV, and at 2.78 eV all of them do, a spread of 0.12 eV.", "Up to 10 eV, the mean ε₂, smoothed, has peaks of 7.2 at 3.5 eV and 7.6 at 5.0 eV.", "The mean index rises by 0.3163 from 656 to 486 nm, for an Abbe number of 5.5, which doesn't count, since the crystal absorbs at or near those wavelengths.", "Sunlight (AM1.5G) offers 6.6 mA/cm² above the band gap of 2.47 eV, of which a film 500 nm thick on a mirror, with no reflection at its front, absorbs 4.1. With only the radiative loss of a perfect absorber with that gap, a film's efficiency would be 8.2%.", "Without the coupling, by the same functional and shift, absorption would reach 1 per μm at 2.99 eV, which is 0.21 eV above its band gap of 2.78 eV; the spread between polarisations would be 0.30 eV; the index at 589 nm would be 2.66; the Abbe number would be 8.8; a film's efficiency would be 4.5%."]}, "run_times": {"this_property": ["r²SCAN single point (14 atoms, 30 k-points): 5 s on 4 vCPUs (AMD EPYC).", "HSE06 single point with band energies (14 atoms, 30 k-points, bands at 5 k-points): 2.2 min on 16 vCPUs (AMD EPYC).", "r²SCAN+SOC single point with band energies (14 atoms, 30 k-points, with a search for the band edges): 8.6 min on 16 vCPUs (AMD EPYC).", "r²SCAN+SOC single point with independent-particle optics (14 atoms, 36 k-points, 288-point k-mesh for the optics, 150 empty bands): 11 min on 16 vCPUs (AMD EPYC).", "r²SCAN single point with independent-particle optics (14 atoms, 36 k-points, 288-point k-mesh for the optics, 75 empty bands): 34 s on 16 vCPUs (AMD EPYC).", "r²SCAN single point with independent-particle optics (14 atoms, 50 k-points, 75 empty bands): 10 min on 4 vCPUs (Intel Xeon).", "Together these used 6.7 vCPU-hours."]}}